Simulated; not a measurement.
{"material": "amorphous La₆₁Nb₃₉ oxide", "nominal_atomic_percent": {"La": 21.11, "Nb": 13.49, "O": 65.4}, "how_its_cells_were_made": "The learned potential PET-MAD-S 1.6 cooled 6 melts of about 99 atoms (starting temperature 3700 to 4400 K) at 81 to 97 K/ps, with its pressure corrected to DFT's, to 45% of their starting temperature, and then to 300 K in a few ps. VASP, in r²SCAN+rVV10 without spin, then relaxed each glass's atoms and volume at 0 K. Springs kept the hot anions from pairing. So fast a quench leaves more disorder than a real glass has, and the composition may really crystallise or unmix.", "cell": "Number 2 of 6. One cell's values scatter about the glass's.", "atoms_in_the_cell": {"La": 21, "Nb": 13, "O": 64}, "structure": {"method": "A learned potential's quench, last relaxed in r²SCAN+rVV10 by our DFT code.", "cubic_cell_side_angstrom": 11.609, "positions_angstrom": {"La": [[0.36, 6.37, 1.32], [1.49, 1.3, 6.62], [11.49, 5.56, 7.28], [3.9, 7.39, 1.47], [1.57, 10.21, 0.21], [3.89, 4.57, 7.18], [6.45, 5.66, 9.41], [5.32, 8.8, 7.34], [9.72, 1.49, 5.75], [0.76, 2.53, 1.32], [9.16, 0.33, 0.34], [2.99, 9.92, 4.1], [5.14, 10.93, 1.17], [4.51, 3.93, 3.37], [7.48, 4.97, 1.0], [2.84, 7.1, 9.6], [3.48, 1.49, 9.65], [6.77, 11.09, 4.52], [8.83, 8.3, 1.72], [8.98, 8.6, 7.06], [9.62, 5.49, 3.97]], "Nb": [[1.56, 9.8, 7.71], [10.96, 11.19, 3.38], [8.03, 2.18, 2.74], [6.94, 8.86, 10.48], [7.11, 3.35, 6.15], [10.09, 11.39, 8.74], [6.19, 7.74, 4.03], [10.73, 8.6, 9.87], [3.9, 4.22, 11.6], [6.89, 0.3, 8.28], [0.41, 7.78, 4.56], [10.2, 3.78, 10.4], [1.29, 4.08, 4.34]], "O": [[1.93, 5.61, 8.14], [2.87, 5.09, 1.42], [4.39, 3.94, 9.74], [1.72, 11.48, 8.61], [6.55, 4.69, 7.31], [9.38, 11.06, 4.47], [3.27, 9.63, 1.78], [3.08, 2.48, 7.57], [11.51, 4.69, 11.34], [9.83, 1.74, 2.98], [7.17, 0.57, 2.22], [1.04, 8.84, 9.59], [8.26, 2.7, 0.94], [5.76, 1.23, 9.35], [0.39, 3.33, 5.79], [6.27, 8.98, 2.67], [10.92, 10.83, 10.42], [2.01, 7.67, 0.22], [2.24, 10.75, 6.18], [1.12, 8.36, 6.28], [5.24, 3.51, 1.05], [7.36, 3.95, 3.16], [10.93, 1.12, 7.79], [8.55, 0.56, 9.61], [7.59, 2.02, 7.34], [0.42, 9.75, 3.94], [2.26, 2.78, 3.33], [5.93, 11.32, 6.76], [8.74, 11.1, 7.29], [5.26, 6.25, 3.23], [0.46, 5.82, 4.89], [8.45, 4.52, 10.44], [0.11, 4.34, 2.81], [4.65, 6.64, 8.2], [4.74, 11.31, 3.49], [3.19, 9.04, 8.25], [9.86, 10.37, 1.93], [7.48, 7.27, 11.42], [10.76, 7.54, 3.09], [4.6, 8.43, 4.99], [4.66, 6.03, 11.24], [8.86, 3.92, 5.66], [3.33, 11.55, 11.42], [7.57, 10.07, 0.18], [10.69, 8.1, 0.05], [5.19, 8.84, 11.09], [2.94, 4.8, 4.93], [6.45, 10.22, 9.06], [9.41, 5.81, 1.64], [7.89, 7.0, 3.62], [0.11, 0.79, 4.66], [1.89, 7.56, 3.44], [2.54, 2.85, 11.41], [7.09, 8.66, 5.59], [9.04, 9.39, 9.49], [10.65, 2.11, 11.16], [7.11, 7.76, 8.69], [5.36, 3.33, 5.4], [7.53, 1.72, 4.7], [10.43, 7.14, 8.77], [10.24, 7.25, 5.73], [10.67, 3.84, 8.66], [0.45, 0.24, 1.79], [11.07, 9.83, 7.88]]}}, "density": {"method": "The volume that VASP's r²SCAN+rVV10 gave after the learned potential's quench.", "known_error": "It was 4% from the measured density (root mean square) in 45 oxide glasses and dense films.", "g_per_cm3": 5.47}, "thermal_conductivity": {"method": "Calculated by the harmonic theory of Allen and Feldman, in r²SCAN+rVV10 without spin, by our plane-wave PAW DFT code. That relaxed the cell's atoms again at its volume, to 0.003 eV/Å, and found its force constants by perturbation theory, at 500 eV and Γ. They were interpolated to 4×4×4 wavevectors, with the long-ranged forces of the Born charges. A mode's diffusivity sums its couplings to the others by the heat flux, and we gave that sum's delta function a Gaussian's standard deviation of 0.94 meV, which is four spacings of the lower half of the modes. The modes have Bose–Einstein statistics, and the structure is frozen at every temperature. Anharmonicity, the long free paths of sound waves, any electrons' heat and a film's interfaces are left out.", "known_error": "It usually reads low, and it failed its check on films. For about 55 bulk oxide glasses at room temperature, it gave a median 0.8 of the measured value, and 0.65 to 1.1 for eight in ten. About a quarter of those were measured as diffusivities, which we multiplied by our own heat capacities. For 19 oxide and nitride films the median was 0.8 too, but that range was 0.5 to 1.6, and it predicted the changes between one laboratory's films no better than assuming none. In–Zn and In–Ga–Zn oxides read 0.45 to 0.75, and no oxide of Hf or Zr could be checked. Other temperatures are nearly unchecked, and the cold values can be much lower still, as Si₃N₄'s was at 100 K.", "at_300_k_w_per_m_k": 0.647, "along_x_y_and_z_at_300_k_w_per_m_k": [0.612, 0.632, 0.697], "by_temperature_w_per_m_k": {"100 K": 0.353, "150 K": 0.467, "200 K": 0.549, "250 K": 0.606, "300 K": 0.647, "400 K": 0.698, "500 K": 0.726, "600 K": 0.743}}, "dielectric_response": {"method": "Perturbation theory in r²SCAN+rVV10 by our DFT code, on a shifted 2×2×2 mesh, with the ions' part from the harmonic modes at Γ. One soft mode can dominate that part in a cell.", "known_error": "These weren't themselves checked against measurements. In 356 oxide cells both constants were a median 2% above those of a method in VASP, whose static constant erred by about 25% against measured oxides. That one was 1.6 to 1.8 times too high for five of nine films with much La or Zr, and only 0.4 to 0.6 of the four highest measured constants, those of Nb₂O₅, SrTa₂O₆, LaLuO₃ and a bismuth borate.", "electronic_dielectric_constant": 4.18, "static_dielectric_constant": 20.3, "mean_born_charges_e": {"La": 4.22, "Nb": 5.46, "O": -2.49}}, "run_times": ["r²SCAN+rVV10 relaxation, perturbation theory with a field and Allen–Feldman sums in our DFT code (98 atoms): 643 s on 16 vCPUs (AMD EPYC)."]}